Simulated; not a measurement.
{"formula": "C12H9ClN2O", "space_group": "P-1", "property": "Bader charges", "method": {"name": "r²SCAN+rVV10, with Bader's analysis of the density", "program": "our DFT code", "known_error": "In our tests on over 100 crystals, our DFT code's and VASP's mean charges of an element differed by 0.01 e in the median, and by about 0.3 e at most, in perchlorates, where our DFT code's match a calculation with all the electrons."}, "notes": ["Sites are numbered by element in the order of the structure's list, and are given only where an element's atoms differ by 0.05 e or more.", "A Bader charge is not an oxidation state: in a salt it's usually smaller, and in an alloy it also counts how the atoms share the space.", "Our own script averages the atoms' charges, and gives any maximum of the density on a bond between two like atoms of a non-metal or metalloid to those atoms.", "The remaining notes are on the crystal's structure and ground state.", "In a crystal of molecules, the gap in r²SCAN+rVV10 was typically 35 to 45% narrower than by G₀W₀ in our tests."], "structure": {"cell": {"a": 6.093, "b": 7.926, "c": 10.606, "alpha": 89.84, "beta": 87.47, "gamma": 78.25}, "sites": [["C", "2i", -0.0085, 0.0343, 0.2442], ["C", "2i", 0.0603, 0.9313, 0.3471], ["C", "2i", 0.0869, 0.4426, 0.3127], ["C", "2i", 0.1047, 0.4648, 0.7412], ["C", "2i", 0.1028, 0.6356, 0.1018], ["C", "2i", 0.1097, 0.7427, 0.9857], ["C", "2i", 0.1511, 0.0762, 0.1573], ["C", "2i", 0.2943, 0.4475, 0.255], ["C", "2i", 0.2871, 0.8711, 0.3634], ["C", "2i", 0.3039, 0.5479, 0.1485], ["C", "2i", 0.3793, 0.0139, 0.1755], ["C", "2i", 0.4476, 0.9119, 0.2781], ["H", "2i", 0.0631, 0.101, 0.5853], ["H", "2i", 0.0719, 0.3665, 0.3965], ["H", "2i", 0.1846, 0.9159, 0.7682], ["H", "2i", 0.2252, 0.2092, -0.0021], ["H", "2i", 0.2702, 0.4663, 0.6991], ["H", "2i", 0.3759, 0.1373, 0.7093], ["H", "2i", 0.4471, 0.3722, 0.291], ["H", "2i", 0.4617, 0.5579, 0.1013], ["H", "2i", 0.5037, 0.0503, 0.1104], ["O", "2i", 0.2886, 0.7566, 0.9328], ["N", "2i", 0.0987, 0.3714, 0.8455], ["N", "2i", 0.0965, 0.1807, 0.0526], ["Cl", "2i", 0.3754, 0.7407, 0.4915]], "relaxed_in": "r²SCAN+rVV10", "starting_structure": "a measured one from the Crystallography Open Database"}, "values": {"mean_charges_e": {"C": 0.25, "H": 0.13, "O": -1.23, "N": -1.32, "Cl": -0.28}, "charges_of_unlike_sites_e": {"C1": 0.0, "C2": 0.01, "C3": -0.03, "C4": 0.56, "C5": 0.55, "C6": 1.52, "C7": 0.4, "C8": -0.02, "C9": 0.03, "C10": -0.01, "C11": -0.02, "C12": 0.02, "H1": 0.07, "H2": 0.07, "H3": 0.11, "H4": 0.47, "H5": 0.06, "H6": 0.08, "H7": 0.07, "H8": 0.12, "H9": 0.1}, "mean_basin_volumes_Å3": {"C": 9.9, "H": 5.9, "O": 17.0, "N": 14.0, "Cl": 31.7}}, "ground_state": {"method": "r²SCAN+rVV10", "program": "our DFT code", "energy_above_hull_meV_per_atom": 257, "magnetic_order": "none"}, "notes_on_the_results": {"notes": ["The remaining notes are on the crystal's structure and ground state.", "Its volume ends 8% smaller than in the measured structure from which it began. The calculation leaves out thermal and zero-point expansion."]}, "run_times": {"this_property": ["Our DFT code, r²SCAN+rVV10 single point with Bader charges (50 atoms, 80 k-points): 34 s on 16 vCPUs (AMD EPYC)."]}}